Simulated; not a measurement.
{"material": "amorphous Sm₀.₉Ga₀.₁O₁.₅ on GaN", "family": "amorphous insulators on GaN and silicon carbide", "design": {"channel": "GaN", "host": "Sm", "guest": "Ga", "share": 0.1, "nitrogen": 0}, "what": "one periodic stack of amorphous Sm₀.₉Ga₀.₁O₁.₅ and GaN(0001), with two interfaces", "formula": "Ga124Sm36H18N120O69", "method": "Quenched from the melt with the learned potential PET-MAD, and partly relaxed in r²SCAN (our DFT code) with the channel's inner planes held. The barriers use this stack's line-up, HSE06 edges for the channel, and dielectric-dependent PBE0 edges for the vibrating glass. The channel is two mirrored halves, whose backs are capped with hydrogen and face each other across a gap.", "check_against_measurements": {"summary": "Barriers for holes were compared with 18 photoemission values from three groups, mostly of simple oxides on GaN. A change of insulator within one group's values was 0.63 eV off, against 1.03 eV for predicting no change, but among the metal oxides alone it was hardly better than predicting no change. Barriers for electrons failed the same check (1.6 eV off, no better than no change), and oxynitrides, the interface's own dipole and the other properties are unchecked.", "properties": {"barrier for holes": {"bar": "missed, with an error in a change of 0.63 eV, where 0.5 was allowed and predicting no change gives 1.03", "least_change_taken_as_resolved": "0.65 eV"}}, "failed": {"barrier for electrons": "an error in a change of 1.63 eV, against a bar of 0.50 and 1.60 for predicting no change"}}, "known_limit": "Against 12 measured cases on GaN and SiC, ten of this method's conduction edges were within about 0.8 eV, as often high as low. MgO's was about 3 eV too low, and that of an oxide of Al and Ti 1.5 eV too high. So a change in the barrier for electrons between insulators was no better than predicting none. Where our DFT code holds a lanthanide's 4f shell in the core, it uses pslibrary's PAW files with an added f projector. That projector was set by agreement with VASP, so a repeat in VASP isn't wholly independent.", "caveats": ["The learned potential treated Sm as Y. DFT has Sm with its 4f shell in the core, so the edges leave out any 4f levels.", "By our own rule, a cell is partly crystallised if its cations' strongest Bragg peak is over half a perfect crystal's. Glassy ones have 0.15 to 0.4 of it, and some lie between.", "The hybrid's gaps of these glasses can miss those of real films by about 2 eV either way. Silica's is 9.9 eV against a measured 8.9 (Afanas'ev and Stesmans, 2000), and MgO's barriers on GaN are 2.3 eV for holes and 0.1 for electrons, against a measured 1.2 and 2.8 (Supardan and colleagues, 2019)."], "quench_ps": 13.8, "partly_crystallised": false, "strongest_bragg_peak_of_the_cations": 0.39, "barriers_ev": {"electrons": 1.009, "holes": 1.139}, "r2scan_gap_at_one_k_point_ev": 2.41, "largest_force_left_ev_angstrom": 0.281, "structure_from_learned_potential": {"lattice_angstrom": [[9.567, 5.524, 0.0], [-9.567, 5.524, 0.0], [0.0, 0.0, 45.672]], "sites_fractional": [["Ga", 0.0017, 0.5007, 0.6174], ["Ga", 0.1625, 0.8336, 0.6153], ["Ga", 0.0, 0.0033, 0.6168], ["Ga", 0.1644, 0.3288, 0.6151], ["Ga", 0.3301, 0.6688, 0.6118], ["Ga", 0.3381, 0.1647, 0.614], ["Ga", 0.4994, 0.499, 0.6121], ["Ga", 0.6679, 0.8316, 0.6164], ["Ga", 0.503, 0.001, 0.6064], ["Ga", 0.6645, 0.3355, 0.6148], ["Ga", 0.8354, 0.6669, 0.6134], ["Ga", 0.8173, 0.1606, 0.6159], ["N", 0.1619, 0.667, 0.5999], ["N", 0.3316, 0.9944, 0.5993], ["N", 0.1682, 0.1641, 0.6008], ["N", 0.3303, 0.4992, 0.6], ["N", 0.5044, 0.8336, 0.6], ["N", 0.4997, 0.3338, 0.5994], ["N", 0.6678, 0.6675, 0.6001], ["N", 0.8318, 0.9999, 0.6016], ["N", 0.6632, 0.1717, 0.5979], ["N", 0.835, 0.4999, 0.6008], ["N", 0.9982, 0.8369, 0.6006], ["N", 0.9937, 0.328, 0.6029], ["Ga", 0.1647, 0.6664, 0.5576], ["Ga", 0.3312, 0.999, 0.5565], ["Ga", 0.1663, 0.1659, 0.558], ["Ga", 0.3325, 0.4989, 0.5573], ["Ga", 0.5013, 0.8319, 0.5566], ["Ga", 0.5004, 0.3331, 0.5572], ["Ga", 0.6674, 0.6673, 0.5575], ["Ga", 0.8336, 1.0, 0.5586], ["Ga", 0.6683, 0.1692, 0.5559], ["Ga", 0.8341, 0.5, 0.5581], ["Ga", 0.9997, 0.8344, 0.5579], ["Ga", 0.9991, 0.333, 0.5589], ["N", 0.0, 0.5, 0.5434], ["N", 0.1667, 0.8333, 0.5434], ["N", 0.0, 0.0, 0.5434], ["N", 0.1667, 0.3333, 0.5434], ["N", 0.3333, 0.6667, 0.5434], ["N", 0.3333, 0.1667, 0.5434], ["N", 0.5, 0.5, 0.5434], ["N", 0.6667, 0.8333, 0.5434], ["N", 0.5, 0.0, 0.5434], ["N", 0.6667, 0.3333, 0.5434], ["N", 0.8333, 0.6667, 0.5434], ["N", 0.8333, 0.1667, 0.5434], ["Ga", 0.0, 0.5, 0.5006], ["Ga", 0.1667, 0.8333, 0.5006], ["Ga", 0.0, 0.0, 0.5006], ["Ga", 0.1667, 0.3333, 0.5006], ["Ga", 0.3333, 0.6667, 0.5006], ["Ga", 0.3333, 0.1667, 0.5006], ["Ga", 0.5, 0.5, 0.5006], ["Ga", 0.6667, 0.8333, 0.5006], ["Ga", 0.5, 0.0, 0.5006], ["Ga", 0.6667, 0.3333, 0.5006], ["Ga", 0.8333, 0.6667, 0.5006], ["Ga", 0.8333, 0.1667, 0.5006], ["N", 0.1667, 0.6667, 0.4866], ["N", 0.3333, 1.0, 0.4866], ["N", 0.1667, 0.1667, 0.4866], ["N", 0.3333, 0.5, 0.4866], ["N", 0.5, 0.8333, 0.4866], ["N", 0.5, 0.3333, 0.4866], ["N", 0.6667, 0.6667, 0.4866], ["N", 0.8333, 1.0, 0.4866], ["N", 0.6667, 0.1667, 0.4866], ["N", 0.8333, 0.5, 0.4866], ["N", 0.0, 0.8333, 0.4866], ["N", 1.0, 0.3333, 0.4866], ["Ga", 0.1667, 0.6667, 0.4437], ["Ga", 0.3333, 1.0, 0.4437], ["Ga", 0.1667, 0.1667, 0.4437], ["Ga", 0.3333, 0.5, 0.4437], ["Ga", 0.5, 0.8333, 0.4437], ["Ga", 0.5, 0.3333, 0.4437], ["Ga", 0.6667, 0.6667, 0.4437], ["Ga", 0.8333, 1.0, 0.4437], ["Ga", 0.6667, 0.1667, 0.4437], ["Ga", 0.8333, 0.5, 0.4437], ["Ga", 0.0, 0.8333, 0.4437], ["Ga", 1.0, 0.3333, 0.4437], ["N", 0.0, 0.5, 0.4297], ["N", 0.1667, 0.8333, 0.4297], ["N", 0.0, 0.0, 0.4297], ["N", 0.1667, 0.3333, 0.4297], ["N", 0.3333, 0.6667, 0.4297], ["N", 0.3333, 0.1667, 0.4297], ["N", 0.5, 0.5, 0.4297], ["N", 0.6667, 0.8333, 0.4297], ["N", 0.5, 0.0, 0.4297], ["N", 0.6667, 0.3333, 0.4297], ["N", 0.8333, 0.6667, 0.4297], ["N", 0.8333, 0.1667, 0.4297], ["Ga", 0.0, 0.5, 0.3869], ["Ga", 0.1667, 0.8333, 0.3869], ["Ga", 0.0, 0.0, 0.3869], ["Ga", 0.1667, 0.3333, 0.3869], ["Ga", 0.3333, 0.6667, 0.3869], ["Ga", 0.3333, 0.1667, 0.3869], ["Ga", 0.5, 0.5, 0.3869], ["Ga", 0.6667, 0.8333, 0.3869], ["Ga", 0.5, 0.0, 0.3869], ["Ga", 0.6667, 0.3333, 0.3869], ["Ga", 0.8333, 0.6667, 0.3869], ["Ga", 0.8333, 0.1667, 0.3869], ["N", 0.1667, 0.6667, 0.3728], ["N", 0.3333, 1.0, 0.3728], ["N", 0.1667, 0.1667, 0.3728], ["N", 0.3333, 0.5, 0.3728], ["N", 0.5, 0.8333, 0.3728], ["N", 0.5, 0.3333, 0.3728], ["N", 0.6667, 0.6667, 0.3728], ["N", 0.8333, 1.0, 0.3728], ["N", 0.6667, 0.1667, 0.3728], ["N", 0.8333, 0.5, 0.3728], ["N", 0.0, 0.8333, 0.3728], ["N", 1.0, 0.3333, 0.3728], ["H", 0.3333, 1.0, 0.3505], ["H", 0.1667, 0.1667, 0.3505], ["H", 0.3333, 0.5, 0.3505], ["H", 0.5, 0.8333, 0.3505], ["H", 0.6667, 0.6667, 0.3505], ["H", 0.6667, 0.1667, 0.3505], ["H", 0.8333, 0.5, 0.3505], ["H", 0.0, 0.8333, 0.3505], ["H", 1.0, 0.3333, 0.3505], ["Ga", 0.9977, 0.5017, 0.0004], ["Ga", 0.1762, 0.8363, 0.9993], ["Ga", 0.998, 0.9965, 0.9968], ["Ga", 0.1688, 0.3378, 0.9987], ["Ga", 0.3322, 0.6623, 0.0033], ["Ga", 0.3348, 0.1711, 0.0011], ["Ga", 0.5006, 0.4997, 0.0009], ["Ga", 0.6673, 0.8379, 0.9985], ["Ga", 0.5036, 0.0027, 0.0004], ["Ga", 0.6643, 0.3277, 0.9993], ["Ga", 0.8342, 0.6681, 0.0012], ["Ga", 0.8427, 0.1721, 0.9992], ["N", 0.1659, 0.6672, 0.0147], ["N", 0.3374, 0.0036, 0.0139], ["N", 0.1626, 0.1658, 0.0127], ["N", 0.3343, 0.4971, 0.0152], ["N", 0.5003, 0.8347, 0.0141], ["N", 0.5025, 0.3342, 0.0149], ["N", 0.6675, 0.6711, 0.0138], ["N", 0.8367, 0.0018, 0.0132], ["N", 0.6715, 0.166, 0.0135], ["N", 0.8288, 0.4976, 0.0141], ["N", 0.0064, 0.8352, 0.0127], ["N", 0.0043, 0.3387, 0.0142], ["Ga", 0.1659, 0.6668, 0.0572], ["Ga", 0.3338, 0.0003, 0.0568], ["Ga", 0.1652, 0.1663, 0.056], ["Ga", 0.3331, 0.4986, 0.0574], ["Ga", 0.501, 0.8341, 0.0569], ["Ga", 0.5008, 0.3336, 0.0571], ["Ga", 0.6666, 0.6677, 0.0566], ["Ga", 0.8342, 0.0003, 0.056], ["Ga", 0.6678, 0.1669, 0.0565], ["Ga", 0.8324, 0.4992, 0.0567], ["Ga", 0.0015, 0.8345, 0.0562], ["Ga", 0.0009, 0.334, 0.0566], ["N", 0.0, 0.5, 0.0709], ["N", 0.1667, 0.8333, 0.0709], ["N", 0.0, 0.0, 0.0709], ["N", 0.1667, 0.3333, 0.0709], ["N", 0.3333, 0.6667, 0.0709], ["N", 0.3333, 0.1667, 0.0709], ["N", 0.5, 0.5, 0.0709], ["N", 0.6667, 0.8333, 0.0709], ["N", 0.5, 0.0, 0.0709], ["N", 0.6667, 0.3333, 0.0709], ["N", 0.8333, 0.6667, 0.0709], ["N", 0.8333, 0.1667, 0.0709], ["Ga", 0.0, 0.5, 0.1137], ["Ga", 0.1667, 0.8333, 0.1137], ["Ga", 0.0, 0.0, 0.1137], ["Ga", 0.1667, 0.3333, 0.1137], ["Ga", 0.3333, 0.6667, 0.1137], ["Ga", 0.3333, 0.1667, 0.1137], ["Ga", 0.5, 0.5, 0.1137], ["Ga", 0.6667, 0.8333, 0.1137], ["Ga", 0.5, 0.0, 0.1137], ["Ga", 0.6667, 0.3333, 0.1137], ["Ga", 0.8333, 0.6667, 0.1137], ["Ga", 0.8333, 0.1667, 0.1137], ["N", 0.1667, 0.6667, 0.1277], ["N", 0.3333, 1.0, 0.1277], ["N", 0.1667, 0.1667, 0.1277], ["N", 0.3333, 0.5, 0.1277], ["N", 0.5, 0.8333, 0.1277], ["N", 0.5, 0.3333, 0.1277], ["N", 0.6667, 0.6667, 0.1277], ["N", 0.8333, 1.0, 0.1277], ["N", 0.6667, 0.1667, 0.1277], ["N", 0.8333, 0.5, 0.1277], ["N", 0.0, 0.8333, 0.1277], ["N", 1.0, 0.3333, 0.1277], ["Ga", 0.1667, 0.6667, 0.1706], ["Ga", 0.3333, 1.0, 0.1706], ["Ga", 0.1667, 0.1667, 0.1706], ["Ga", 0.3333, 0.5, 0.1706], ["Ga", 0.5, 0.8333, 0.1706], ["Ga", 0.5, 0.3333, 0.1706], ["Ga", 0.6667, 0.6667, 0.1706], ["Ga", 0.8333, 1.0, 0.1706], ["Ga", 0.6667, 0.1667, 0.1706], ["Ga", 0.8333, 0.5, 0.1706], ["Ga", 0.0, 0.8333, 0.1706], ["Ga", 1.0, 0.3333, 0.1706], ["N", 0.0, 0.5, 0.1846], ["N", 0.1667, 0.8333, 0.1846], ["N", 0.0, 0.0, 0.1846], ["N", 0.1667, 0.3333, 0.1846], ["N", 0.3333, 0.6667, 0.1846], ["N", 0.3333, 0.1667, 0.1846], ["N", 0.5, 0.5, 0.1846], ["N", 0.6667, 0.8333, 0.1846], ["N", 0.5, 0.0, 0.1846], ["N", 0.6667, 0.3333, 0.1846], ["N", 0.8333, 0.6667, 0.1846], ["N", 0.8333, 0.1667, 0.1846], ["Ga", 0.0, 0.5, 0.2275], ["Ga", 0.1667, 0.8333, 0.2275], ["Ga", 0.0, 0.0, 0.2275], ["Ga", 0.1667, 0.3333, 0.2275], ["Ga", 0.3333, 0.6667, 0.2275], ["Ga", 0.3333, 0.1667, 0.2275], ["Ga", 0.5, 0.5, 0.2275], ["Ga", 0.6667, 0.8333, 0.2275], ["Ga", 0.5, 0.0, 0.2275], ["Ga", 0.6667, 0.3333, 0.2275], ["Ga", 0.8333, 0.6667, 0.2275], ["Ga", 0.8333, 0.1667, 0.2275], ["N", 0.1667, 0.6667, 0.2415], ["N", 0.3333, 1.0, 0.2415], ["N", 0.1667, 0.1667, 0.2415], ["N", 0.3333, 0.5, 0.2415], ["N", 0.5, 0.8333, 0.2415], ["N", 0.5, 0.3333, 0.2415], ["N", 0.6667, 0.6667, 0.2415], ["N", 0.8333, 1.0, 0.2415], ["N", 0.6667, 0.1667, 0.2415], ["N", 0.8333, 0.5, 0.2415], ["N", 0.0, 0.8333, 0.2415], ["N", 1.0, 0.3333, 0.2415], ["H", 0.3333, 1.0, 0.2638], ["H", 0.1667, 0.1667, 0.2638], ["H", 0.3333, 0.5, 0.2638], ["H", 0.5, 0.8333, 0.2638], ["H", 0.6667, 0.6667, 0.2638], ["H", 0.6667, 0.1667, 0.2638], ["H", 0.8333, 0.5, 0.2638], ["H", 0.0, 0.8333, 0.2638], ["H", 1.0, 0.3333, 0.2638], ["Sm", 0.3142, 0.8037, 0.8102], ["Sm", 0.7181, 0.7005, 0.7488], ["O", 0.3322, 0.1785, 0.9612], ["Sm", 0.4995, 0.595, 0.8091], ["O", 0.5926, 0.2755, 0.8228], ["Sm", 0.8292, 0.4816, 0.6829], ["O", 0.4272, 0.7694, 0.9124], ["O", 0.9832, 0.5102, 0.9603], ["O", 0.9916, 0.9821, 0.9552], ["Sm", 0.2025, 0.7171, 0.6825], ["O", 0.5457, 0.0652, 0.8955], ["O", 0.9021, 0.1671, 0.7801], ["Sm", 0.5154, 0.8774, 0.8718], ["O", 0.8497, 0.2466, 0.8985], ["O", 0.6375, 0.0248, 0.7122], ["O", 0.1439, 0.8406, 0.6549], ["O", 0.113, 0.6061, 0.8115], ["O", 0.1212, 0.0314, 0.7793], ["O", 0.3001, 0.8185, 0.8585], ["O", 0.5077, 0.7973, 0.8231], ["O", 0.8237, 0.4833, 0.8498], ["Sm", 0.9872, 0.8431, 0.6857], ["O", 0.6704, 0.3293, 0.6545], ["O", 0.1765, 0.3509, 0.958], ["Sm", 0.0398, 0.6208, 0.7583], ["O", 0.2249, 0.1777, 0.8478], ["Sm", 0.2473, 0.9947, 0.8616], ["O", 0.2578, 0.0682, 0.9059], ["O", 0.2116, 0.8343, 0.9579], ["O", 0.5865, 0.044, 0.7748], ["Sm", 0.5318, 0.3619, 0.7314], ["Sm", 0.7031, 0.0567, 0.9316], ["Sm", 0.5407, 0.1309, 0.6821], ["O", 0.0126, 0.5186, 0.6575], ["Sm", 0.6691, 0.4897, 0.9376], ["O", 0.5977, 0.624, 0.9093], ["Sm", 0.0482, 0.3774, 0.7991], ["O", 0.4026, 0.1738, 0.7091], ["O", 0.8884, 0.6815, 0.775], ["Ga", 0.5138, 0.1347, 0.7964], ["O", 0.8288, 0.8644, 0.7139], ["Ga", 0.6668, 0.6478, 0.6708], ["O", 0.2779, 0.4008, 0.7918], ["Ga", 0.2472, 0.3493, 0.8619], ["O", 0.0787, 0.5752, 0.9034], ["O", 0.8788, 0.9787, 0.8328], ["Sm", 0.9067, 0.1234, 0.8659], ["O", 0.8361, 0.6724, 0.9606], ["Sm", 0.236, 0.1834, 0.6819], ["O", 0.2656, 0.8136, 0.7626], ["Sm", 0.9353, 0.8462, 0.8108], ["O", 0.4993, 0.9967, 0.9581], ["Sm", 0.7962, 0.8171, 0.9288], ["O", 0.7721, 0.9569, 0.8985], ["O", 0.9268, 0.1705, 0.7177], ["O", 0.6978, 0.3138, 0.715], ["O", 0.8295, 0.6614, 0.6553], ["Sm", 0.0216, 0.6876, 0.934], ["Sm", 0.1688, 0.1631, 0.9353], ["Sm", 0.7466, 0.4805, 0.8026], ["Sm", 0.9698, 0.0446, 0.7479], ["O", 0.5832, 0.4935, 0.7727], ["O", 0.72, 0.0995, 0.651], ["Ga", 0.3653, 0.8162, 0.9456], ["Sm", 0.3896, 0.5514, 0.9292], ["O", 0.5939, 0.3529, 0.8974], ["Sm", 0.3429, 0.5197, 0.6747], ["O", 0.6727, 0.5678, 0.7062], ["O", 0.6387, 0.3019, 0.9589], ["O", 0.1168, 0.0188, 0.7155], ["Sm", 0.2746, 0.0071, 0.7413], ["O", 0.7106, 0.0905, 0.8455], ["O", 0.3431, 0.3834, 0.7125], ["O", 0.3464, 0.02, 0.816], ["O", 0.3293, 0.6466, 0.7111], ["O", 0.503, 0.6936, 0.7614], ["O", 0.0531, 0.8203, 0.8467], ["O", 0.855, 0.6661, 0.9028], ["Sm", 0.0494, 0.6254, 0.8587], ["O", 0.429, 0.4832, 0.8511], ["Sm", 0.3077, 0.4992, 0.7468], ["O", 0.0001, 0.0162, 0.6578], ["Sm", 0.8006, 0.0176, 0.6841], ["O", 0.3312, 0.6825, 0.6512], ["O", 0.671, 0.8081, 0.6575], ["Sm", 0.669, 0.5585, 0.8707], ["O", 0.675, 0.8663, 0.9585], ["O", 0.4303, 0.1938, 0.7679], ["O", 0.8039, 0.8828, 0.7758], ["O", 0.3662, 0.1476, 0.6524], ["Sm", 0.4646, 0.8514, 0.7354], ["Sm", 0.7881, 0.2147, 0.7445], ["O", 0.3505, 0.9151, 0.7054], ["Sm", 0.461, 0.1514, 0.9287], ["O", 0.7103, 0.65, 0.8257], ["Sm", 0.7217, 0.9851, 0.8047], ["O", 0.0093, 0.6681, 0.7108], ["O", 0.8679, 0.1968, 0.9592], ["O", 0.3302, 0.6539, 0.9633], ["O", 0.8569, 0.4027, 0.7761], ["O", 0.5018, 0.4963, 0.9608], ["O", 0.1925, 0.3286, 0.6548], ["Sm", 0.2863, 0.2067, 0.8022], ["O", 0.0807, 0.3325, 0.8459], ["Sm", 0.6938, 0.2618, 0.8679], ["Sm", 0.0188, 0.38, 0.9298], ["O", 0.5102, 0.509, 0.6527], ["O", 0.2155, 0.3504, 0.9023], ["O", 0.1068, 0.4674, 0.7544]]}, "structure_after_r2scan": {"lattice_angstrom": [[9.567, 5.524, 0.0], [-9.567, 5.524, 0.0], [0.0, 0.0, 45.672]], "sites_fractional": [["Ga", 0.0026, 0.4993, 0.6163], ["Ga", 0.1647, 0.8352, 0.6153], ["Ga", 0.9997, 0.0015, 0.6159], ["Ga", 0.1612, 0.326, 0.6143], ["Ga", 0.3318, 0.6722, 0.6114], ["Ga", 0.3385, 0.1628, 0.6141], ["Ga", 0.4974, 0.4955, 0.6109], ["Ga", 0.6642, 0.8273, 0.6154], ["Ga", 0.517, 0.0032, 0.6118], ["Ga", 0.665, 0.3338, 0.6126], ["Ga", 0.8352, 0.6657, 0.6116], ["Ga", 0.8111, 0.1559, 0.6129], ["N", 0.162, 0.6671, 0.5997], ["N", 0.3398, 0.9944, 0.6009], ["N", 0.1683, 0.1627, 0.6006], ["N", 0.3286, 0.4987, 0.6002], ["N", 0.5051, 0.8327, 0.5991], ["N", 0.4984, 0.3313, 0.5987], ["N", 0.6663, 0.6645, 0.5993], ["N", 0.8304, 0.9972, 0.6013], ["N", 0.664, 0.173, 0.596], ["N", 0.8366, 0.4996, 0.6001], ["N", 0.9992, 0.8366, 0.6001], ["N", 0.9909, 0.3248, 0.6022], ["Ga", 0.1649, 0.6668, 0.5575], ["Ga", 0.3341, 0.9989, 0.5579], ["Ga", 0.1668, 0.1658, 0.5579], ["Ga", 0.3322, 0.4995, 0.5574], ["Ga", 0.5013, 0.8335, 0.5568], ["Ga", 0.4998, 0.3324, 0.5568], ["Ga", 0.6669, 0.6671, 0.557], ["Ga", 0.8333, 0.9994, 0.5581], ["Ga", 0.6666, 0.1678, 0.5552], ["Ga", 0.8343, 0.4996, 0.5576], ["Ga", 0.0005, 0.8346, 0.5576], ["Ga", 0.9984, 0.3325, 0.5584], ["N", 0.0, 0.5, 0.5434], ["N", 0.1667, 0.8333, 0.5434], ["N", 0.0, 0.0, 0.5434], ["N", 0.1667, 0.3333, 0.5434], ["N", 0.3333, 0.6667, 0.5434], ["N", 0.3333, 0.1667, 0.5434], ["N", 0.5, 0.5, 0.5434], ["N", 0.6667, 0.8333, 0.5434], ["N", 0.5, 0.0, 0.5434], ["N", 0.6667, 0.3333, 0.5434], ["N", 0.8333, 0.6667, 0.5434], ["N", 0.8333, 0.1667, 0.5434], ["Ga", 0.0, 0.5, 0.5006], ["Ga", 0.1667, 0.8333, 0.5006], ["Ga", 0.0, 0.0, 0.5006], ["Ga", 0.1667, 0.3333, 0.5006], ["Ga", 0.3333, 0.6667, 0.5006], ["Ga", 0.3333, 0.1667, 0.5006], ["Ga", 0.5, 0.5, 0.5006], ["Ga", 0.6667, 0.8333, 0.5006], ["Ga", 0.5, 0.0, 0.5006], ["Ga", 0.6667, 0.3333, 0.5006], ["Ga", 0.8333, 0.6667, 0.5006], ["Ga", 0.8333, 0.1667, 0.5006], ["N", 0.1667, 0.6667, 0.4866], ["N", 0.3333, 1.0, 0.4866], ["N", 0.1667, 0.1667, 0.4866], ["N", 0.3333, 0.5, 0.4866], ["N", 0.5, 0.8333, 0.4866], ["N", 0.5, 0.3333, 0.4866], ["N", 0.6667, 0.6667, 0.4866], ["N", 0.8333, 1.0, 0.4866], ["N", 0.6667, 0.1667, 0.4866], ["N", 0.8333, 0.5, 0.4866], ["N", 0.0, 0.8333, 0.4866], ["N", 1.0, 0.3333, 0.4866], ["Ga", 0.1667, 0.6667, 0.4437], ["Ga", 0.3333, 1.0, 0.4437], ["Ga", 0.1667, 0.1667, 0.4437], ["Ga", 0.3333, 0.5, 0.4437], ["Ga", 0.5, 0.8333, 0.4437], ["Ga", 0.5, 0.3333, 0.4437], ["Ga", 0.6667, 0.6667, 0.4437], ["Ga", 0.8333, 1.0, 0.4437], ["Ga", 0.6667, 0.1667, 0.4437], ["Ga", 0.8333, 0.5, 0.4437], ["Ga", 0.0, 0.8333, 0.4437], ["Ga", 1.0, 0.3333, 0.4437], ["N", 0.0, 0.5, 0.4297], ["N", 0.1667, 0.8333, 0.4297], ["N", 0.0, 0.0, 0.4297], ["N", 0.1667, 0.3333, 0.4297], ["N", 0.3333, 0.6667, 0.4297], ["N", 0.3333, 0.1667, 0.4297], ["N", 0.5, 0.5, 0.4297], ["N", 0.6667, 0.8333, 0.4297], ["N", 0.5, 0.0, 0.4297], ["N", 0.6667, 0.3333, 0.4297], ["N", 0.8333, 0.6667, 0.4297], ["N", 0.8333, 0.1667, 0.4297], ["Ga", 0.0, 0.5, 0.3869], ["Ga", 0.1667, 0.8333, 0.3869], ["Ga", 0.0, 0.0, 0.3869], ["Ga", 0.1667, 0.3333, 0.3869], ["Ga", 0.3333, 0.6667, 0.3869], ["Ga", 0.3333, 0.1667, 0.3869], ["Ga", 0.5, 0.5, 0.3869], ["Ga", 0.6667, 0.8333, 0.3869], ["Ga", 0.5, 0.0, 0.3869], ["Ga", 0.6667, 0.3333, 0.3869], ["Ga", 0.8333, 0.6667, 0.3869], ["Ga", 0.8333, 0.1667, 0.3869], ["N", 0.1667, 0.6667, 0.3728], ["N", 0.3333, 1.0, 0.3728], ["N", 0.1667, 0.1667, 0.3728], ["N", 0.3333, 0.5, 0.3728], ["N", 0.5, 0.8333, 0.3728], ["N", 0.5, 0.3333, 0.3728], ["N", 0.6667, 0.6667, 0.3728], ["N", 0.8333, 1.0, 0.3728], ["N", 0.6667, 0.1667, 0.3728], ["N", 0.8333, 0.5, 0.3728], ["N", 0.0, 0.8333, 0.3728], ["N", 1.0, 0.3333, 0.3728], ["H", 0.3333, 1.0, 0.3505], ["H", 0.1667, 0.1667, 0.3505], ["H", 0.3333, 0.5, 0.3505], ["H", 0.5, 0.8333, 0.3505], ["H", 0.6667, 0.6667, 0.3505], ["H", 0.6667, 0.1667, 0.3505], ["H", 0.8333, 0.5, 0.3505], ["H", 0.0, 0.8333, 0.3505], ["H", 1.0, 0.3333, 0.3505], ["Ga", 0.9921, 0.5001, 0.0008], ["Ga", 0.1704, 0.8319, 0.0014], ["Ga", 0.9929, 0.9905, 0.9986], ["Ga", 0.1704, 0.3392, 0.0002], ["Ga", 0.33, 0.6591, 0.0055], ["Ga", 0.3306, 0.1703, 0.0014], ["Ga", 0.5114, 0.505, 0.9985], ["Ga", 0.6626, 0.8396, 0.0014], ["Ga", 0.4982, 0.9987, 0.0006], ["Ga", 0.6607, 0.3197, 0.0007], ["Ga", 0.8364, 0.6705, 0.0012], ["Ga", 0.8476, 0.1719, 0.0002], ["N", 0.1617, 0.6626, 0.0156], ["N", 0.3347, 0.0039, 0.0142], ["N", 0.1587, 0.1637, 0.0132], ["N", 0.3416, 0.4963, 0.0151], ["N", 0.4945, 0.8333, 0.0158], ["N", 0.5014, 0.3342, 0.014], ["N", 0.6702, 0.6742, 0.0141], ["N", 0.8356, 0.0007, 0.0145], ["N", 0.6711, 0.1598, 0.0139], ["N", 0.8227, 0.4954, 0.0146], ["N", 0.0051, 0.834, 0.0146], ["N", 0.0056, 0.3408, 0.0149], ["Ga", 0.1649, 0.6659, 0.0577], ["Ga", 0.3337, 0.0006, 0.057], ["Ga", 0.1645, 0.1659, 0.0563], ["Ga", 0.3347, 0.4981, 0.0573], ["Ga", 0.5002, 0.8343, 0.0578], ["Ga", 0.5006, 0.3343, 0.0567], ["Ga", 0.6667, 0.6674, 0.0566], ["Ga", 0.8342, 0.0004, 0.0568], ["Ga", 0.6676, 0.1656, 0.0568], ["Ga", 0.8316, 0.4994, 0.057], ["Ga", 0.0008, 0.8341, 0.057], ["Ga", 0.001, 0.3346, 0.0571], ["N", 0.0, 0.5, 0.0709], ["N", 0.1667, 0.8333, 0.0709], ["N", 0.0, 0.0, 0.0709], ["N", 0.1667, 0.3333, 0.0709], ["N", 0.3333, 0.6667, 0.0709], ["N", 0.3333, 0.1667, 0.0709], ["N", 0.5, 0.5, 0.0709], ["N", 0.6667, 0.8333, 0.0709], ["N", 0.5, 0.0, 0.0709], ["N", 0.6667, 0.3333, 0.0709], ["N", 0.8333, 0.6667, 0.0709], ["N", 0.8333, 0.1667, 0.0709], ["Ga", 0.0, 0.5, 0.1137], ["Ga", 0.1667, 0.8333, 0.1137], ["Ga", 0.0, 0.0, 0.1137], ["Ga", 0.1667, 0.3333, 0.1137], ["Ga", 0.3333, 0.6667, 0.1137], ["Ga", 0.3333, 0.1667, 0.1137], ["Ga", 0.5, 0.5, 0.1137], ["Ga", 0.6667, 0.8333, 0.1137], ["Ga", 0.5, 0.0, 0.1137], ["Ga", 0.6667, 0.3333, 0.1137], ["Ga", 0.8333, 0.6667, 0.1137], ["Ga", 0.8333, 0.1667, 0.1137], ["N", 0.1667, 0.6667, 0.1277], ["N", 0.3333, 1.0, 0.1277], ["N", 0.1667, 0.1667, 0.1277], ["N", 0.3333, 0.5, 0.1277], ["N", 0.5, 0.8333, 0.1277], ["N", 0.5, 0.3333, 0.1277], ["N", 0.6667, 0.6667, 0.1277], ["N", 0.8333, 1.0, 0.1277], ["N", 0.6667, 0.1667, 0.1277], ["N", 0.8333, 0.5, 0.1277], ["N", 0.0, 0.8333, 0.1277], ["N", 1.0, 0.3333, 0.1277], ["Ga", 0.1667, 0.6667, 0.1706], ["Ga", 0.3333, 1.0, 0.1706], ["Ga", 0.1667, 0.1667, 0.1706], ["Ga", 0.3333, 0.5, 0.1706], ["Ga", 0.5, 0.8333, 0.1706], ["Ga", 0.5, 0.3333, 0.1706], ["Ga", 0.6667, 0.6667, 0.1706], ["Ga", 0.8333, 1.0, 0.1706], ["Ga", 0.6667, 0.1667, 0.1706], ["Ga", 0.8333, 0.5, 0.1706], ["Ga", 0.0, 0.8333, 0.1706], ["Ga", 1.0, 0.3333, 0.1706], ["N", 0.0, 0.5, 0.1846], ["N", 0.1667, 0.8333, 0.1846], ["N", 0.0, 0.0, 0.1846], ["N", 0.1667, 0.3333, 0.1846], ["N", 0.3333, 0.6667, 0.1846], ["N", 0.3333, 0.1667, 0.1846], ["N", 0.5, 0.5, 0.1846], ["N", 0.6667, 0.8333, 0.1846], ["N", 0.5, 0.0, 0.1846], ["N", 0.6667, 0.3333, 0.1846], ["N", 0.8333, 0.6667, 0.1846], ["N", 0.8333, 0.1667, 0.1846], ["Ga", 0.0, 0.5, 0.2275], ["Ga", 0.1667, 0.8333, 0.2275], ["Ga", 0.0, 0.0, 0.2275], ["Ga", 0.1667, 0.3333, 0.2275], ["Ga", 0.3333, 0.6667, 0.2275], ["Ga", 0.3333, 0.1667, 0.2275], ["Ga", 0.5, 0.5, 0.2275], ["Ga", 0.6667, 0.8333, 0.2275], ["Ga", 0.5, 0.0, 0.2275], ["Ga", 0.6667, 0.3333, 0.2275], ["Ga", 0.8333, 0.6667, 0.2275], ["Ga", 0.8333, 0.1667, 0.2275], ["N", 0.1667, 0.6667, 0.2415], ["N", 0.3333, 1.0, 0.2415], ["N", 0.1667, 0.1667, 0.2415], ["N", 0.3333, 0.5, 0.2415], ["N", 0.5, 0.8333, 0.2415], ["N", 0.5, 0.3333, 0.2415], ["N", 0.6667, 0.6667, 0.2415], ["N", 0.8333, 1.0, 0.2415], ["N", 0.6667, 0.1667, 0.2415], ["N", 0.8333, 0.5, 0.2415], ["N", 0.0, 0.8333, 0.2415], ["N", 1.0, 0.3333, 0.2415], ["H", 0.3333, 1.0, 0.2638], ["H", 0.1667, 0.1667, 0.2638], ["H", 0.3333, 0.5, 0.2638], ["H", 0.5, 0.8333, 0.2638], ["H", 0.6667, 0.6667, 0.2638], ["H", 0.6667, 0.1667, 0.2638], ["H", 0.8333, 0.5, 0.2638], ["H", 0.0, 0.8333, 0.2638], ["H", 1.0, 0.3333, 0.2638], ["Sm", 0.3237, 0.7986, 0.8081], ["Sm", 0.7015, 0.6964, 0.7502], ["O", 0.3198, 0.1871, 0.9616], ["Sm", 0.4835, 0.5879, 0.8106], ["O", 0.5519, 0.2553, 0.8266], ["Sm", 0.8273, 0.4777, 0.6804], ["O", 0.3583, 0.7288, 0.9139], ["O", 0.9453, 0.4893, 0.9621], ["O", 0.9746, 0.9634, 0.9575], ["Sm", 0.2007, 0.7192, 0.6833], ["O", 0.5211, 0.048, 0.8931], ["O", 0.8851, 0.1566, 0.7774], ["Sm", 0.5066, 0.8346, 0.8783], ["O", 0.8425, 0.2588, 0.9024], ["O", 0.6522, 0.0427, 0.7131], ["O", 0.136, 0.8403, 0.6546], ["O", 0.1081, 0.6005, 0.8079], ["O", 0.1159, 0.0332, 0.782], ["O", 0.2889, 0.7938, 0.8576], ["O", 0.5122, 0.793, 0.8285], ["O", 0.8129, 0.4766, 0.8501], ["Sm", 0.9662, 0.8299, 0.6861], ["O", 0.6693, 0.3167, 0.6519], ["O", 0.1861, 0.3593, 0.96], ["Sm", 0.0262, 0.6157, 0.7591], ["O", 0.1728, 0.157, 0.852], ["Sm", 0.2507, 0.9768, 0.8636], ["O", 0.2098, 0.0136, 0.911], ["O", 0.1922, 0.8181, 0.9614], ["O", 0.5364, 0.0007, 0.781], ["Sm", 0.524, 0.3625, 0.7311], ["Sm", 0.7007, 0.0761, 0.9357], ["Sm", 0.5269, 0.1258, 0.6819], ["O", 0.018, 0.5122, 0.6565], ["Sm", 0.7482, 0.4785, 0.9395], ["O", 0.5585, 0.6635, 0.8984], ["Sm", 0.0163, 0.3593, 0.8025], ["O", 0.3864, 0.1682, 0.7106], ["O", 0.8671, 0.6698, 0.7762], ["Ga", 0.4925, 0.1219, 0.7982], ["O", 0.8095, 0.8685, 0.7146], ["Ga", 0.659, 0.6373, 0.6683], ["O", 0.2448, 0.3904, 0.7937], ["Ga", 0.2309, 0.3444, 0.8636], ["O", 0.0469, 0.5942, 0.9073], ["O", 0.8525, 0.954, 0.8387], ["Sm", 0.9201, 0.1256, 0.8691], ["O", 0.8551, 0.6885, 0.9614], ["Sm", 0.2136, 0.1753, 0.6827], ["O", 0.2528, 0.7967, 0.7603], ["Sm", 0.9306, 0.8378, 0.8148], ["O", 0.4758, 0.984, 0.9586], ["Sm", 0.7424, 0.7873, 0.9324], ["O", 0.7579, 0.9636, 0.9022], ["O", 0.9552, 0.1781, 0.7121], ["O", 0.6903, 0.3158, 0.7137], ["O", 0.8208, 0.6517, 0.6526], ["Sm", 0.0402, 0.7771, 0.9258], ["Sm", 0.1383, 0.1534, 0.9372], ["Sm", 0.7209, 0.4643, 0.8039], ["Sm", 0.9634, 0.0395, 0.7482], ["O", 0.5552, 0.4851, 0.7746], ["O", 0.6632, 0.0557, 0.645], ["Ga", 0.3421, 0.8012, 0.948], ["Sm", 0.3821, 0.5371, 0.9315], ["O", 0.5881, 0.3486, 0.9016], ["Sm", 0.3373, 0.5185, 0.6729], ["O", 0.6735, 0.5752, 0.7047], ["O", 0.6316, 0.2688, 0.9608], ["O", 0.1038, 0.9998, 0.7168], ["Sm", 0.2669, 0.0014, 0.7446], ["O", 0.7804, 0.158, 0.8395], ["O", 0.3328, 0.3819, 0.7128], ["O", 0.3182, 0.0016, 0.8153], ["O", 0.3339, 0.6489, 0.7114], ["O", 0.4815, 0.6913, 0.7659], ["O", 0.0423, 0.8042, 0.8548], ["O", 0.8152, 0.6598, 0.9053], ["Sm", 0.0526, 0.6022, 0.8586], ["O", 0.4091, 0.4392, 0.8495], ["Sm", 0.2823, 0.4899, 0.7473], ["O", 0.9913, 0.0117, 0.6566], ["Sm", 0.795, 0.0178, 0.6809], ["O", 0.34, 0.698, 0.6506], ["O", 0.6673, 0.7991, 0.6563], ["Sm", 0.6453, 0.5477, 0.8724], ["O", 0.6526, 0.8756, 0.9625], ["O", 0.4293, 0.1969, 0.7699], ["O", 0.7992, 0.8777, 0.7786], ["O", 0.3578, 0.1509, 0.653], ["Sm", 0.4724, 0.8572, 0.7359], ["Sm", 0.8278, 0.2479, 0.7392], ["O", 0.3547, 0.9195, 0.7056], ["Sm", 0.4453, 0.1473, 0.9292], ["O", 0.6975, 0.6428, 0.8269], ["Sm", 0.714, 0.9829, 0.8065], ["O", 0.9986, 0.6624, 0.7105], ["O", 0.892, 0.1956, 0.9606], ["O", 0.3271, 0.6474, 0.9661], ["O", 0.8397, 0.391, 0.7785], ["O", 0.555, 0.5311, 0.9579], ["O", 0.1749, 0.3246, 0.654], ["Sm", 0.2836, 0.2142, 0.8067], ["O", 0.083, 0.3698, 0.8516], ["Sm", 0.6847, 0.2537, 0.8679], ["Sm", 0.0274, 0.4013, 0.9305], ["O", 0.5047, 0.4949, 0.6516], ["O", 0.2031, 0.3441, 0.9037], ["O", 0.0628, 0.4359, 0.7498]]}, "definitions": "The barrier for holes is the channel's valence edge less the insulator's, and that for electrons is the insulator's conduction edge less the channel's. By our own rule, the glass's valence edge passes over one filled level for every 20 anions, which in oxides usually puts it 0.2 to 0.7 eV under the highest, and with nitrogen can put it further. Its conduction edge passes over up to as many empty levels that are spread over fewer than ten atoms.", "run_times": ["r²SCAN and HSE06 on the channel's crystal in our DFT code (4 atoms): 11 s on 16 vCPUs (Intel Xeon).", "melt, quench and vibrations of the glass with PET-MAD, 6 runs (100 atoms): 1,388 to 3,920 s each on 4 vCPUs (AMD EPYC).", "r²SCAN relaxation of the glass in our DFT code, 6 runs (100 atoms): 283 to 720 s each on 16 vCPUs (Intel Xeon).", "levels of the glass in our DFT code, once with HSE06 and twice with dielectric-dependent PBE0, 6 runs (100 atoms): 407 to 651 s each on 16 vCPUs (Intel Xeon).", "melt and quench of the insulator on the channel with PET-MAD, 10 runs (277 atoms): 1,050 to 1,613 s each on 16 vCPUs (AMD EPYC).", "r²SCAN relaxation of the stack in our DFT code, 10 runs (367 atoms): 584 to 917 s each on 16 vCPUs (Intel Xeon)."]}